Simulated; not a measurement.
{"formula": "Sr2NiZn7", "space_group": "P-4m2", "property": "plasma frequency and Fermi velocity", "method": {"name": "r²SCAN", "program": "The DFT code and BoltzTraP2 26.3.1", "known_error": "In our tests on 28 metals, its plasma frequencies missed the measured ones by 13% in the median and were mostly too high, most of all in the magnets Fe and FeSn, at 1.7 and 2.6 times the measured."}, "notes": ["BoltzTraP2 interpolated the bands from 1768 irreducible k-points. The sums over the Fermi surface are at 300 K, without spin–orbit coupling. The plasma frequency is Drude's, unscreened. All electrons are taken to have one mean free path λ, which isn't calculated. Correlations that make electrons heavier are left out."], "values": {"plasma_frequency_eV": 5.21, "rms_fermi_velocity_1e5_m_per_s": 6.25, "resistivity_times_mean_free_path_1e-16_ohm_m2": 12.0, "lowest_plasma_frequency_eV": 3.76, "highest_plasma_frequency_eV": 5.8, "resistivity_times_mean_free_path_along_best_axis_1e-16_ohm_m2": 9.53, "resistivity_times_mean_free_path_along_worst_axis_1e-16_ohm_m2": 24.6}, "structure": {"cell": {"a": 4.32, "c": 10.406}, "sites": [["Sr", "2g", 0, 0.5, 0.2418], ["Ni", "1a", 0, 0, 0], ["Zn", "1b", 0.5, 0.5, 0], ["Zn", "1c", 0.5, 0.5, 0.5], ["Zn", "1d", 0, 0, 0.5], ["Zn", "2g", 0, 0.5, 0.631], ["Zn", "2g", 0, 0.5, 0.8848]], "relaxed_in": "r²SCAN", "starting_structure": "a calculated one from the Alexandria database"}, "ground_state": {"method": "r²SCAN", "program": "dft", "energy_above_hull_meV_per_atom": 65, "magnetic_order": "none"}, "notes_on_the_results": {"notes": ["The plasma frequency is 5.80 eV in the ab plane and 3.76 along c, with a root mean square of 5.21. On their own k-mesh, these sums have 0.52 states per eV and atom at the Fermi level.", "The resistivity times λ is 9.53 × 10⁻¹⁶ Ω m² in the ab plane and 24.6 along c, with a harmonic mean of 12.0."]}, "run_times": {"this_property": ["r²SCAN single point with band energies (10 atoms, 256 k-points, bands at 50 k-points): 30 s on 4 vCPUs (AMD EPYC).", "r²SCAN single point with band energies, 8 runs (10 atoms, 256 k-points): from 15 s (bands at 320 k-points) to 69 s (bands at 1,768 k-points) on 16 vCPUs (AMD EPYC), summing to 3.6 min.", "BoltzTraP2, band interpolation and Boltzmann transport, 5 runs (10 atoms, 10 bands): from 8 s (50 irreducible k-points) to 40 s (1,768 irreducible k-points) on 4 vCPUs (AMD EPYC), summing to 88 s.", "Together these used 65 vCPU-minutes."]}}